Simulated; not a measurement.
{"formula": "Hf2ZrN2", "space_group": "R-3m", "property": "band gap", "method": {"name": "HSE06, without phonons or spin–orbit coupling", "program": "dft", "known_error": "In our tests HSE06 closed several narrow gaps, of up to 0.3 eV, and an optical one of 0.75 eV. A zero can also be false where the real crystal has a lower symmetry."}, "notes": ["The calculation keeps the crystal's symmetry, so it could miss a gap that needs orbitals or charges to order, or atoms to pair."], "values": {"band_gap_eV": 0.0}, "structure": {"cell": {"a": 3.23, "c": 23.367}, "sites": [["Hf", "6c", 0, 0, 0.221], ["Zr", "3a", 0, 0, 0], ["N", "6c", 0, 0, 0.3903]], "relaxed_in": "r²SCAN", "starting_structure": "a calculated one, made by putting other elements into a structure from the Materials Project or the Crystallography Open Database and relaxing it with the learned potential PET-OMat"}, "ground_state": {"method": "r²SCAN", "program": "dft", "energy_above_hull_meV_per_atom": 0, "band_gap_eV": 0.0, "band_gap_with_spin_orbit_eV": 0.0, "magnetic_order": "none"}, "run_times": {"this_property": ["HSE06 single point with band energies (5 atoms, 432 k-points, bands at 7 k-points): 2.0 min on 16 vCPUs (AMD EPYC)."]}}